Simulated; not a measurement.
{"formula": "ScTiFeCo", "space_group": "F-43m", "property": "relaxed structure and formation energy", "method": {"name": "r²SCAN", "program": "dft", "known_error": "On magnetic metals in our tests, it missed measured formation enthalpies by 0.08 eV per atom and volumes by 2% on average. Its competing phases and elements may have used any of our builds. Put on one zero, their energies agreed within 0.13 meV per atom in nine of ten, but about one magnetic run in fifty ended in another state."}, "notes": ["A learned potential took the relaxation's first steps, and DFT finished it. No distortion of lower symmetry was looked for, except any that an order of spins or orbitals brings, so the crystal may be unstable against one.", "The hull is built from a list of measured and predicted phases of these elements, in the same method. Most of those were relaxed by a learned potential and then loosely by DFT, which in a few left the potential's cell as it was.", "In our tests the cohesive energies of 22 transition metals missed by 0.4 eV per atom on average, and a compound carries its elements' errors in proportion.", "The states at the Fermi level are averaged over about 0.1 eV.", "Our list of phases has no other structure of this formula, so none was compared.", "r²SCAN puts the magnetic metals Cr, Fe and Co too low in energy beside many of their compounds, so one that has been made can seem unstable, most of all where that element is among its competing phases. In our tests, the formation energies of CoSb, Co₂P, Zr₂Co, HfCo₂, FeGe, FeSi and Cr₃Si lay about 0.1 to 0.2 eV per atom above measured ones, but those of Pt's alloys with Cr or Fe (CrPt₃, FePt, FePt₃ and Fe₃Pt) lay about as far below.", "r²SCAN can give a metal moments that are too large, or that the real one lacks, and can choose the wrong order."], "caution": "Some of these results are doubtful; see the notes after them.", "structure": {"cell": {"a": 6.08}, "sites": [["Sc", "4a", 0, 0, 0], ["Ti", "4b", 0.5, 0.5, 0.5], ["Fe", "4c", 0.25, 0.25, 0.25], ["Co", "4d", 0.75, 0.75, 0.75]], "relaxed_in": "r²SCAN", "before_relaxation": {"source": "a calculated one from the Alexandria database", "space_group": "F-43m", "cell": {"a": 6.064}, "sites": [["Sc", "4a", 0, 0, 0], ["Ti", "4b", 0.5, 0.5, 0.5], ["Fe", "4c", 0.25, 0.25, 0.25], ["Co", "4d", 0.75, 0.75, 0.75]]}}, "values": {"formation_energy_eV_per_atom": -0.166, "energy_above_hull_meV_per_atom": 115, "cohesive_energy_eV_per_atom": 4.69, "band_gap_eV": 0.0, "states_at_fermi_level_per_eV_per_atom": 0.27, "unenhanced_sommerfeld_coefficient_mJ_per_K2_per_mol_of_atoms": 0.65, "density_g_per_cm3": 6.14, "volume_Å3_per_atom": 14.05, "magnetic_order": "antiferromagnetic", "kind_of_order_is_decided_in_this_method": true, "net_moment_μB_per_formula_unit": 0.0, "dimensions_of_bonding": 3, "is_polar": false, "nearest_neighbours_Å": {"Sc–Co": 2.63, "Sc–Fe": 2.63, "Ti–Fe": 2.63}, "neighbours": {"Sc": "4 Co at 2.63 Å, 4 Fe at 2.63 Å and 6 Ti at 3.04 Å", "Ti": "4 Fe at 2.63 Å, 4 Co at 2.63 Å and 6 Sc at 3.04 Å", "Fe": "4 Sc at 2.63 Å, 4 Ti at 2.63 Å and 6 Co at 3.04 Å", "Co": "4 Sc at 2.63 Å, 4 Ti at 2.63 Å and 6 Fe at 3.04 Å"}, "lowest_mixture_of_other_formulas": [{"formula": "ScTi2Co3", "space_group": "P4/mmm", "share_of_atoms": 0.409, "formation_energy_eV_per_atom": -0.393, "structure_is_from": "OQMD"}, {"formula": "Sc2Fe3Co", "space_group": "R-3m", "share_of_atoms": 0.273, "formation_energy_eV_per_atom": -0.25, "structure_is_from": "Alexandria"}, {"formula": "TiFe", "space_group": "Pm-3m", "share_of_atoms": 0.227, "formation_energy_eV_per_atom": -0.228, "structure_is_from": "the Materials Project"}, {"formula": "Sc", "share_of_atoms": 0.091}], "energy_above_that_mixture_meV_per_atom": 115}, "notes_on_the_results": {"notes": ["The formation energy is relative to hcp Sc (ferromagnetic in r²SCAN, unlike the real metal; the moments lower that metal by about 40 meV per Sc atom), ω-Ti (lower in r²SCAN than its usual form), ferromagnetic bcc Fe and ferromagnetic fcc Co (lower in r²SCAN than its usual form).", "In its magnetic order, a distortion strains the crystal by up to 1.0%, which is averaged out in the structure that is given.", "Its electrons could fill whole bands, but these overlap the next by at least 0.73 eV."]}, "run_times": {"relaxation_and_ground_state": ["The learned potential PET-OMat, first guess at the structure, which DFT may not use (4 atoms): 8 s on 4 vCPUs (AMD EPYC).", "r²SCAN single point, 5 runs (spin-polarised): from 18 s (4 atoms, 6×6×6 k-mesh) to 82 s (8 atoms, 512 k-points, light settings) on 4 vCPUs (Intel Xeon), summing to 2.8 min.", "r²SCAN relaxation, 2 runs (4 atoms, 9×9×9 k-mesh, spin-polarised): 21 s (5 steps) and 33 s (8 steps) on 4 vCPUs (Intel Xeon).", "r²SCAN relaxation, 4 runs (spin-polarised): from 15 s (8 atoms, 360 k-points, 5 steps) to 46 s (8 atoms, 294 k-points, 6 steps) on 16 vCPUs, summing to 92 s.", "r²SCAN single point, 15 runs: from 6 s (4 atoms, 9×9×9 k-mesh, light settings) to 1.7 min (8 atoms, 768 k-points, spin-polarised) on 4 vCPUs (Intel Xeon), summing to 9.6 min.", "r²SCAN single point (8 atoms, 2,048 k-points, spin-polarised): 24 s on 16 vCPUs (AMD EPYC).", "r²SCAN single point with band energies (8 atoms, 768 k-points, bands at 193 k-points, spin-polarised): 20 s on 16 vCPUs (AMD EPYC).", "Together these used 90 vCPU-minutes."]}}